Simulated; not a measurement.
{"material": "amorphous SiO₂/largely crystalline HfO₂ with an oxide layer of Pb", "family": "dipole layers between amorphous silica and largely crystalline hafnia", "design": {"dopant": "Pb", "codopant": null, "share": 50}, "added_cations_1e14_per_cm2": {"Pb": 7.26}, "method": "Learned potentials made this structure. NEP89 quenched the two films, and PET-MAD relaxed them, and then, with every mass set to 25 u, melted the middle of the stack at 5000 K, held it at 3200 K for 4.5 ps, cooled it to 1400 K in 9 ps and then to 100 K, and relaxed it. r²SCAN at 500 eV (PAW, Γ point, dipole correction) then relaxed it for up to 12 steps, towards 0.12 eV/Å. Atoms tagged 0 stayed where the potentials put them, and those tagged 2 moved as one body. The undoped stacks' and crystalline oxides' values were calculated beforehand in the DFT code, with the same PAW files. A threshold shift is the vacuum step of a blank, which is the same stack with a layer of HfO₂, less this stack's.", "check_against_measurements": "This method missed its check: for six elements, differences between mean shifts were 0.32 V off, where 0.25 was allowed and predicting no change gives 0.44. That supports a large change's direction, and not its size. The other quantities are unchecked. No measured shift was compared for Pb.", "limits": "There is no silicon channel, gate metal or fixed charge, and the layer was put at the interface by hand. The potentials have no explicit long-range electrostatics. PET-MAD's energies favour large dipoles more than r²SCAN's do, so it probably exaggerates differences between layers. The slab's free faces can set its gap. The melt's height is fixed by an assumed volume for each oxide, which the added thickness mostly repeats.", "note": "This is one small glass. Its step scatters from glass to glass by 0.6 to 1.2 V, depending on the layer, so only the mean of many is a prediction. A state's shares are as the DFT code divides it among the atoms, and another division would give other shares.", "zero_of_the_shifts": "The blank only adds HfO₂ to HfO₂, which should shift nothing, yet its vacuum step lies 0.26 ± 0.05 V from that of the stack with no layer, for an unknown cause. So the zero of these shifts is unsure by about that much, and those from the blank were mostly more negative than the measured ones.", "threshold_shift_of_all_cells_V": {"mean": -0.876, "standard_error": 0.071, "cells": 128, "mean_from_the_stack_with_no_layer": -0.611}, "r2SCAN": {"vacuum_step_hafnia_less_silica_eV": -0.491, "slab_gap_eV": 3.554, "highest_filled_state_shares": {"O": 0.79, "Si": 0.0, "Hf": 0.04, "Pb": 0.17}, "lowest_empty_state_shares": {"O": 0.42, "Si": 0.03, "Hf": 0.02, "Pb": 0.54}, "threshold_shift_V": -0.937, "largest_force_left_eV_per_angstrom": 0.094, "dopants": {"Pb": {"effective_coordination_number": 3.47, "oxygen_bond_angstrom": 2.352, "share_of_its_oxygens_on_Si": 0.48, "share_of_its_oxygens_on_Hf": 0.52}}, "Si_O_Si_bridges": 43, "oxygens_on_one_Si": 10, "O_O_bonds": 0}, "structure_from_the_learned_potentials": {"cell_angstrom": [10.5, 10.5, 30.0], "elements": "O Si Si Si O O O Si O O O Si Si O Si O Si Si Si O Si O O Si O O O Si Si O O O O O Si O O Si O O Si O O O O Si O O Si O O O O Si O Si O O O Si Si O O Si O O O O O O O O O O O O O O O Hf O O O Hf O O O Hf O O Hf O Hf O O O O Hf O O O Hf O O Hf O O Hf Hf Hf O O O Hf O Hf O O O O O Hf Hf Hf Hf O O O Hf Hf O O Hf O O O Hf Hf Hf O Hf O O O O O Pb Pb O O O Pb Pb Pb O O Pb O Pb Pb", "tags": "0011110000011011100100011010011000111010011111001101010011111000110111101221211111121212122121112112222112212112212122121212211112221222112122211111111111111111", "positions_angstrom": [[3.377, 3.662, 6.086], [4.443, 4.417, 7.07], [6.811, 6.088, 9.322], [9.828, 7.519, 13.798], [7.285, 3.152, 15.309], [2.113, 3.908, 12.985], [4.053, 10.207, 8.535], [3.452, 9.07, 7.532], [10.32, 10.194, 5.9], [0.429, 7.787, 7.183], [9.6, 4.135, 7.398], [4.02, 5.754, 15.128], [4.881, 0.569, 9.726], [0.727, 4.237, 5.443], [3.118, 10.282, 12.257], [4.289, 0.008, 11.123], [1.234, 7.857, 11.455], [1.226, 7.245, 8.532], [0.24, 4.218, 8.516], [3.768, 5.938, 13.472], [5.361, 7.169, 7.015], [0.87, 9.965, 8.355], [9.397, 2.346, 5.409], [7.45, 6.344, 12.466], [0.542, 1.402, 10.237], [4.699, 8.564, 6.628], [8.448, 1.943, 10.76], [9.644, 3.925, 5.811], [10.428, 0.563, 9.03], [2.009, 6.399, 11.722], [9.078, 10.294, 9.523], [4.219, 6.012, 6.948], [7.773, 5.666, 8.042], [6.551, 6.678, 6.023], [1.413, 2.426, 13.205], [4.821, 2.183, 10.073], [10.192, 3.821, 9.989], [0.819, 9.331, 6.855], [8.901, 8.619, 14.535], [2.749, 7.837, 8.37], [1.814, 3.294, 6.289], [6.572, 7.586, 13.087], [0.185, 8.227, 12.599], [2.662, 5.303, 15.861], [3.927, 9.465, 13.388], [2.892, 5.153, 12.316], [6.019, 4.172, 6.678], [0.948, 5.666, 8.628], [7.882, 0.394, 10.45], [6.48, 0.326, 9.582], [9.992, 1.498, 7.777], [8.978, 6.401, 12.949], [1.41, 1.772, 5.879], [4.761, 3.803, 10.014], [2.364, 9.515, 6.404], [7.235, 5.285, 6.533], [4.579, 7.12, 15.831], [2.328, 1.156, 12.673], [0.641, 7.761, 9.964], [9.98, 2.479, 10.883], [6.785, 4.619, 14.81], [4.112, 3.984, 8.595], [5.928, 7.349, 8.542], [10.37, 1.303, 6.195], [6.104, 4.7, 9.852], [10.492, 2.589, 12.404], [1.483, 3.366, 7.887], [7.696, 10.07, 11.787], [2.21, 9.16, 11.469], [7.389, 6.55, 10.796], [3.868, 4.498, 11.192], [8.346, 4.826, 5.416], [8.61, 4.018, 20.747], [3.383, 5.331, 22.773], [10.381, 0.08, 22.77], [8.68, 1.446, 20.912], [6.881, 7.858, 22.583], [5.171, 3.924, 20.384], [7.368, 3.885, 18.455], [3.437, 8.077, 20.411], [5.139, 9.258, 20.665], [6.933, 1.461, 19.119], [7.258, 6.798, 18.716], [10.382, 3.857, 24.159], [2.962, 6.844, 18.768], [8.63, 2.563, 24.53], [10.406, 4.212, 18.881], [1.632, 1.194, 23.053], [10.379, 6.682, 18.947], [5.131, 7.816, 24.539], [3.383, 3.856, 24.156], [6.87, 9.496, 18.827], [5.134, 1.193, 23.053], [5.37, 1.295, 17.159], [1.677, 9.2, 20.568], [1.606, 3.996, 20.862], [3.38, 2.605, 22.57], [8.691, 0.18, 19.212], [5.123, 6.751, 20.742], [1.636, 5.004, 24.59], [3.382, 0.078, 22.767], [8.632, 6.449, 23.07], [1.631, 2.563, 24.524], [8.542, 0.914, 17.137], [1.552, 5.388, 19.394], [8.632, 10.26, 24.587], [10.383, 5.333, 22.778], [6.876, 8.066, 20.373], [10.381, 9.113, 24.166], [1.581, 0.21, 19.16], [1.627, 6.699, 20.959], [5.132, 2.562, 24.525], [10.374, 2.608, 22.572], [8.709, 5.409, 19.268], [5.132, 5.002, 24.589], [10.386, 8.109, 20.42], [10.373, 7.86, 22.584], [8.629, 7.817, 24.545], [10.416, 1.458, 19.029], [6.881, 2.606, 22.57], [10.362, 9.464, 18.81], [8.631, 1.196, 23.056], [6.898, 2.896, 20.502], [5.134, 6.445, 23.067], [6.883, 3.855, 24.158], [8.632, 9.193, 20.658], [5.115, 1.45, 20.905], [5.172, 4.601, 15.21], [5.169, 0.22, 19.207], [3.382, 9.112, 24.162], [6.884, 5.332, 22.775], [1.633, 10.258, 24.584], [10.388, 2.822, 20.488], [5.131, 10.258, 24.585], [1.629, 7.817, 24.537], [8.634, 5.004, 24.591], [7.109, 2.27, 17.132], [3.361, 2.867, 20.459], [6.882, 9.111, 24.165], [1.642, 1.463, 20.898], [1.632, 6.446, 23.067], [6.883, 0.078, 22.77], [3.38, 7.856, 22.582], [8.62, 6.67, 20.909], [3.003, 4.075, 18.758], [6.87, 4.96, 13.168], [0.498, 4.809, 15.634], [4.672, 7.858, 11.944], [1.09, 2.298, 14.765], [3.367, 1.447, 18.999], [7.565, 5.733, 15.68], [5.02, 5.402, 18.662], [2.712, 8.145, 16.86], [6.962, 7.668, 16.473], [1.737, 0.416, 17.096], [3.54, 9.411, 18.698], [10.457, 0.423, 15.769], [0.347, 6.804, 14.811], [7.109, 9.789, 13.799], [3.242, 2.226, 16.793]]}, "structure_after_r2SCAN": {"cell_angstrom": [10.5, 10.5, 30.0], "elements": "O Si Si Si O O O Si O O O Si Si O Si O Si Si Si O Si O O Si O O O Si Si O O O O O Si O O Si O O Si O O O O Si O O Si O O O O Si O Si O O O Si Si O O Si O O O O O O O O O O O O O O O Hf O O O Hf O O O Hf O O Hf O Hf O O O O Hf O O O Hf O O Hf O O Hf Hf Hf O O O Hf O Hf O O O O O Hf Hf Hf Hf O O O Hf Hf O O Hf O O O Hf Hf Hf O Hf O O O O O Pb Pb O O O Pb Pb Pb O O Pb O Pb Pb", "tags": "0011110000011011100100011010011000111010011111001101010011111000110111101221211111121212122121112112222112212112212122121212211112221222112122211111111111111111", "positions_angstrom": [[3.377, 3.662, 6.086], [4.443, 4.417, 7.07], [6.828, 6.115, 9.303], [10.04, 7.437, 13.7], [7.544, 2.962, 14.87], [2.045, 3.979, 12.81], [4.053, 10.207, 8.535], [3.452, 9.07, 7.532], [10.32, 10.194, 5.9], [0.429, 7.787, 7.183], [9.6, 4.135, 7.398], [4.232, 5.558, 14.939], [4.947, 0.549, 9.689], [0.727, 4.237, 5.443], [3.162, 10.321, 12.156], [4.424, 0.029, 11.128], [1.35, 7.919, 11.373], [1.226, 7.245, 8.532], [0.24, 4.218, 8.516], [3.887, 5.852, 13.33], [5.361, 7.169, 7.015], [0.87, 9.965, 8.355], [9.397, 2.346, 5.409], [7.612, 6.366, 12.353], [0.539, 1.416, 10.222], [4.699, 8.564, 6.628], [8.444, 1.904, 10.738], [9.644, 3.925, 5.811], [10.428, 0.563, 9.03], [2.173, 6.48, 11.586], [9.105, 10.26, 9.511], [4.219, 6.012, 6.948], [7.773, 5.666, 8.042], [6.551, 6.678, 6.023], [1.462, 2.461, 13.072], [4.936, 2.168, 9.989], [10.174, 3.819, 9.981], [0.819, 9.331, 6.855], [9.1, 8.481, 14.503], [2.749, 7.837, 8.37], [1.814, 3.294, 6.289], [6.744, 7.553, 13.088], [0.395, 8.292, 12.594], [2.894, 5.075, 15.687], [3.834, 9.507, 13.373], [2.942, 5.166, 12.189], [6.019, 4.172, 6.678], [0.948, 5.666, 8.628], [7.897, 0.352, 10.416], [6.53, 0.267, 9.508], [9.992, 1.498, 7.777], [9.166, 6.437, 12.74], [1.41, 1.772, 5.879], [4.831, 3.781, 9.974], [2.364, 9.515, 6.404], [7.235, 5.285, 6.533], [4.819, 6.94, 15.547], [2.384, 1.227, 12.48], [0.628, 7.775, 9.946], [9.96, 2.474, 10.869], [7.031, 4.459, 14.508], [4.112, 3.984, 8.595], [5.928, 7.349, 8.542], [10.37, 1.303, 6.195], [6.138, 4.725, 9.836], [10.474, 2.564, 12.39], [1.483, 3.366, 7.887], [7.692, 10.014, 11.739], [2.301, 9.234, 11.275], [7.459, 6.625, 10.712], [3.908, 4.428, 11.132], [8.346, 4.826, 5.416], [9.188, 3.757, 20.256], [3.957, 5.058, 22.27], [10.956, -0.193, 22.267], [9.246, 1.179, 20.411], [7.456, 7.585, 22.08], [5.754, 3.658, 19.906], [7.936, 3.621, 17.971], [3.998, 7.816, 19.928], [5.707, 8.992, 20.155], [7.5, 1.194, 18.624], [7.819, 6.534, 18.282], [10.957, 3.584, 23.656], [3.538, 6.586, 18.319], [9.205, 2.29, 24.027], [10.978, 3.939, 18.373], [2.206, 0.921, 22.55], [10.953, 6.415, 18.419], [5.706, 7.543, 24.036], [3.957, 3.583, 23.653], [7.442, 9.23, 18.328], [5.708, 0.92, 22.55], [5.929, 0.983, 16.677], [2.235, 8.936, 20.084], [2.176, 3.734, 20.358], [3.955, 2.332, 22.067], [9.258, -0.088, 18.726], [5.692, 6.484, 20.266], [2.21, 4.73, 24.087], [3.956, -0.195, 22.264], [9.206, 6.176, 22.567], [2.206, 2.29, 24.021], [9.09, 0.685, 16.607], [2.139, 5.116, 18.882], [9.207, 9.987, 24.084], [10.957, 5.06, 22.274], [7.444, 7.812, 19.902], [10.956, 8.84, 23.663], [2.149, -0.042, 18.696], [2.174, 6.426, 20.458], [5.707, 2.289, 24.022], [10.949, 2.336, 22.069], [9.28, 5.149, 18.786], [5.707, 4.729, 24.086], [10.959, 7.83, 19.918], [10.948, 7.587, 22.081], [9.204, 7.544, 24.042], [10.969, 1.196, 18.529], [7.455, 2.333, 22.068], [10.934, 9.2, 18.308], [9.206, 0.923, 22.553], [7.476, 2.63, 20.013], [5.709, 6.172, 22.564], [7.458, 3.582, 23.655], [9.206, 8.933, 20.158], [5.684, 1.179, 20.399], [5.42, 4.435, 14.93], [5.723, -0.042, 18.706], [3.957, 8.838, 23.659], [7.459, 5.058, 22.272], [2.208, 9.986, 24.081], [10.959, 2.562, 19.989], [5.706, 9.985, 24.082], [2.204, 7.544, 24.034], [9.208, 4.731, 24.088], [7.632, 2.014, 16.666], [3.943, 2.607, 19.968], [7.457, 8.838, 23.662], [2.213, 1.201, 20.396], [2.207, 6.173, 22.564], [7.458, -0.195, 22.267], [3.954, 7.583, 22.079], [9.221, 6.406, 20.416], [3.603, 3.803, 18.277], [7.066, 4.912, 12.9], [0.669, 4.653, 15.491], [4.796, 7.903, 12.019], [1.274, 2.29, 14.647], [3.937, 1.199, 18.499], [7.871, 5.518, 15.376], [5.593, 5.149, 18.193], [2.981, 7.959, 16.481], [7.272, 7.48, 16.16], [2.292, 0.198, 16.634], [4.067, 9.167, 18.224], [10.989, 0.147, 15.352], [0.586, 6.66, 14.617], [7.36, 9.78, 13.815], [3.79, 1.96, 16.297]]}, "run_times": ["melt and quench of 2 cells with the learned potential PET-MAD, 64 runs (160 atoms): 1,930 to 5,071 s each on 4 vCPUs (AMD EPYC, Intel Xeon).", "r²SCAN relaxation, 128 runs (160 atoms): 90 to 915 s each on 16 vCPUs (AMD EPYC, Intel Xeon).", "HSE06 single point, 4 runs (160 atoms): 415 to 471 s each on 16 vCPUs (AMD EPYC)."]}